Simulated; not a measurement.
{"formula": "VFe3Rh4", "space_group": "Pmma", "property": "orbital make-up of the electronic states", "method": {"name": "r²SCAN, with Löwdin's projections of the states", "program": "our DFT code", "known_error": "In our tests on 61 crystals, our DFT code and VASP agreed within 0.05 eV on a centre and 1 point on a share nine times in ten, but another choice of orbitals often changes a share by 10 to 60% of itself, and typically moves a centre by 0.1 eV, or by 0.3 for an early metal's d and 0.7 for a metal's p."}, "notes": ["Our DFT code projects the states on free atoms' orbitals, made orthogonal by Löwdin's method, and our own script averages over energy, so counts and shares are approximate.", "A shell's centre is the mean energy of the middle 80% of its filled states, over all its element's atoms, and its marks are the means around their 10% and 90% points. Its count includes its share of the bonds, so a formally empty shell has one too.", "Energies are from the Fermi level, and states are counted down to −12 eV, or −17 for V 3d. A shell may have gaps between its marks, so its centre is a mean and needn't be a level. Weight in a distant band can pull a mark far out, and the centre too.", "Densities of states are of both spins, and are converged to about 5%, except beside narrow peaks and in dips. Those at the Fermi level are averaged over about 0.1 eV, so beside a steep edge they take in its tail.", "The rest of the states lies in shells that aren't named, such as most elements' outer s, or in no orbital, as between the atoms. Most metals' empty p shells aren't projected on, so their neighbours' counts and shares take in part of that weight.", "The remaining notes are on the crystal's structure and ground state.", "r²SCAN puts the magnetic metals Cr, Fe and Co too low in energy beside many of their compounds, so one that has been made can seem unstable, most of all where that element is among its competing phases.", "r²SCAN can give a metal moments that are too large, or that the real one lacks, and can choose the wrong order."], "caution": "The crystal's structure or ground state is in some doubt; see the notes after the results.", "structure": {"cell": {"a": 8.465, "b": 5.932, "c": 4.288}, "sites": [["V", "2a", 0, 0, 0], ["Fe", "2b", 0, 0.5, 0], ["Fe", "2e", 0.25, 0, 0.4478], ["Fe", "2f", 0.25, 0.5, 0.4514], ["Rh", "4h", 0, 0.2532, 0.5], ["Rh", "4k", 0.25, 0.2542, 0.9501]], "relaxed_in": "r²SCAN", "starting_structure": "a calculated one from the Alexandria database"}, "values": {"filled_shells": {"V 3d": {"electrons_per_atom": 3.7, "centre_eV": -2.42, "lower_mark_eV": -4.9, "upper_mark_eV": -0.2}, "Fe 3d": {"electrons_per_atom": 6.4, "centre_eV": -3.87, "lower_mark_eV": -5.7, "upper_mark_eV": -1.3}, "Rh 4d": {"electrons_per_atom": 8.4, "centre_eV": -3.3, "lower_mark_eV": -5.4, "upper_mark_eV": -1.4}}, "states_at_the_fermi_level_per_eV_per_atom": 0.79, "mean_states_per_eV_per_atom_in_ranges_from_the_fermi_level": {"−1.5 to 0 eV": 0.66, "−0.3 to 0 eV": 0.75, "0 to 0.3 eV": 0.98, "0 to 1.5 eV": 1.26}, "shares_at_the_fermi_level_percent": {"Fe 3d": 44, "Rh 4d": 24, "V 3d": 23, "the rest": 9}, "states_at_the_fermi_level_per_eV_per_atom_of_its_element": {"V 3d": 1.44, "Fe 3d": 0.92, "Rh 4d": 0.38}}, "ground_state": {"method": "r²SCAN", "program": "our DFT code", "energy_above_hull_meV_per_atom": 64, "magnetic_order": "ferrimagnetic"}, "notes_on_the_results": {"notes": ["Within 1.5 eV of the Fermi level the density of states, per eV and atom and averaged over about 0.1 eV, is highest (1.56) at the upper end of that range. Within 1.5 eV of the Fermi level it is lowest (0.32) at −0.80 eV.", "The remaining notes are on the crystal's structure and ground state.", "The crystal's relaxation moved far from the starting structure.", "The ground state leaves out spin–orbit coupling, which is strong on Rh, and can change or remove the moments, and with them the order and any gap."]}, "run_times": {"this_property": ["Our DFT code, r²SCAN single point with density of states (16 atoms, 240 k-points, 1,320-point k-mesh for the density of states, spin-polarised): 3.7 min on 16 vCPUs (Intel Xeon)."]}}